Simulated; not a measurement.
{"formula": "Na2CaHgSb2", "space_group": "Pmc2_1", "property": "Mössbauer parameters", "of": {"nucleus": "121Sb"}, "method": {"name": "r²SCAN+rVV10", "program": "dft", "known_error": "In our tests its isomer shifts missed 16 measured ones by 0.5 mm/s on average, and its quadrupole couplings missed 83 measured ones of various elements, three of them Sb's, by 10% in the median."}, "notes": ["The parameters are for atoms at rest. Velocities are for the γ ray of 37.13 keV. The coupling is eQVzz, for the ground level's tabulated quadrupole moment Q of −543 mb (Stone, IAEA, INDC(NDS)-0833, 2021). A site's number counts its element's sites in the structure's order.", "The isomer shift is against InSb, from the density at the nucleus by a straight line that is fitted to the measured shifts of 16 sites. In our tests that line put InSb itself at +0.47 mm/s, and not at zero. How well it ranks similar crystals hasn't been tested.", "Spin–orbit coupling is left out, which can move the gradients at and beside Hg and Sb. In our tests it moved some heavy elements' by next to nothing, and Bi's in Bi₂Se₃ by over half.", "Where the asymmetry is near 1, the signs and Vzz's axis say little.", "The remaining notes are on the crystal's structure and ground state.", "The ground state's two gaps alone don't show whether spin–orbit coupling has inverted the bands.", "With spin–orbit coupling a gap in r²SCAN+rVV10 is usually too narrow, unless the bands are inverted, so it needn't be nearer the real one than the gap without."], "caution": "The crystal's structure or ground state is in some doubt; see the notes after the results.", "values": {"sites": {"Sb1": {"isomer_shift_mm_per_s": 0.54, "quadrupole_coupling_mm_per_s": 11.13, "Vzz_1e21_V_per_m2": -25.4, "asymmetry": 0.45, "Vzz_axis": "at 87° to its shortest bond (to Hg)"}, "Sb2": {"isomer_shift_mm_per_s": 0.88, "quadrupole_coupling_mm_per_s": -9.82, "Vzz_1e21_V_per_m2": 22.4, "asymmetry": 0.9, "Vzz_axis": "at 29° to its shortest bond (to Hg)"}}, "mean_isomer_shift_mm_per_s": 0.71}, "structure": {"cell": {"a": 4.638, "b": 9.068, "c": 7.805}, "sites": [["Na", "2a", 0, 0.1727, 0], ["Na", "2b", 0.5, 0.076, 0.3187], ["Ca", "2a", 0, 0.4454, 0.378], ["Hg", "2b", 0.5, 0.3083, 0.7218], ["Sb", "2a", 0, 0.1544, 0.602], ["Sb", "2b", 0.5, 0.3802, 0.0962]], "relaxed_in": "r²SCAN+rVV10", "starting_structure": "a calculated one from the Alexandria database"}, "ground_state": {"method": "r²SCAN+rVV10", "program": "dft", "energy_above_hull_meV_per_atom": 0, "magnetic_order": "none"}, "notes_on_the_results": {"notes": ["By Löwdin's projections, Sb1's valence shell holds 1.75 s and 4.47 p electrons, of which the p orbital along the axis of Vzz holds 1.63 electrons, and the two across it 1.42 each on average; Sb2's valence shell holds 1.68 s and 4.42 p electrons, of which the p orbital along the axis of Vzz holds 1.37 electrons, and the two across it 1.52 each on average. These counts move charge from anions to cations, so they compare only between sites with like neighbours, and to about 0.03 electron. In our tests such counts followed large changes of a gradient, but not always those of about 10%. In a few test crystals an s electron was worth about −19 mm/s of shift, and a p electron +1.", "The remaining notes are on the crystal's structure and ground state.", "In r²SCAN+rVV10, a gap as narrow as this crystal's is often half the real one, or less."]}, "run_times": {"this_property": ["r²SCAN+rVV10 single point with electric field gradients (12 atoms, 112 k-points): 24 s on 4 vCPUs (AMD EPYC).", "r²SCAN+rVV10 single point (12 atoms, 112 k-points): 32 s on 4 vCPUs (AMD EPYC).", "Together these used 3.7 vCPU-minutes."]}}